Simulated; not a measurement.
{"formula": "Al2Se3", "space_group": "Cc", "property": "point defect", "of": {"defect": "Se vacancy", "site": ["Se", "4a", 0.1352, 0.4152, 0.3644]}, "method": {"name": "r²SCAN+rVV10 supercell at one k-point, searched from several starting structures in PBEsol, corrected for its size, and set against HSE06's band edges", "program": "VASP 6.6.1, with our DFT code for the band edges and the permittivity, and pydefect 0.10.1 for the correction", "known_error": "Seven anion vacancies' levels were 0.6 eV from measured ones on average; formation energies were 0.5 eV off for Schottky and Frenkel pairs, nearly all in halides, and a like calculation of neutral oxygen vacancies was 0.8 eV off."}, "notes": ["Charges from +2 to −2 were calculated, in a supercell of 50 atoms whose images lie 10.8 Å apart. There, at one mean-value k-point, away from Γ, VASP relaxed 17 defect structures with PBEsol, and then, with r²SCAN+rVV10, the best at each charge that the defect held. A relaxation stops, often at its first step in the second functional, once it is predicted to gain under 4 meV more in the first or 8 meV in the second, and that gain is counted. One that runs out of steps may have up to 50 meV left. The size correction (after Kumagai and Oba) uses a static permittivity of 7.6 to 8.9 by axis. Of three sites it is on the one that is lowest at a charge of +2, by 0.97 and 1.15 eV in PBEsol. Its other charges were started only there, and on another site its levels may differ.", "The remaining notes are on the crystal's structure and ground state.", "A crystal with this formula and space group has been made, but this one began from another, predicted structure, and needn't have the same arrangement of atoms.", "The gap in r²SCAN+rVV10 is typically 20 to 30% too narrow, by our tests."], "caution": "Some of these results are doubtful; see the notes after them.", "structure": {"cell": {"a": 6.68, "b": 11.725, "c": 6.656, "beta": 108.64}, "sites": [["Al", "4a", 0, 0.0847, 0], ["Al", "4a", 0.0314, 0.2525, 0.5026], ["Se", "4a", 0.1352, 0.4152, 0.3644], ["Se", "4a", 0.1457, 0.2542, 0.8877], ["Se", "4a", 0.1586, 0.0792, 0.3837]], "relaxed_in": "r²SCAN+rVV10", "starting_structure": "a calculated one from the Alexandria database"}, "values": {"host_band_gap_eV": 2.97, "stable_charges": [2, 0, -2], "transition_levels": [{"charges": "+2/0", "above_valence_band_eV": null, "below_conduction_band_eV": null}, {"charges": "0/-2", "above_valence_band_eV": 2.76, "below_conduction_band_eV": 0.21}], "formation_energy_with_fermi_level_at_valence_band_top_eV": {"+2": null, "0": 0.83, "-1": 3.71, "-2": 6.35}, "formation_energy_with_fermi_level_in_mid_gap_eV": 0.83, "growth_for_these_energies": {"favours_the_defect": "most", "chemical_potentials_from_elements_at_0_K_eV": {"Se": -1.65}, "in_equilibrium_with": ["elemental Al"]}, "opposite_growth": {"chemical_potentials_from_elements_at_0_K_eV": {"Se": 0.0}, "in_equilibrium_with": ["elemental Se"], "adds_to_formation_energy_eV": 1.65}}, "ground_state": {"method": "r²SCAN+rVV10", "program": "our DFT code", "energy_above_hull_meV_per_atom": 5, "magnetic_order": "none"}, "notes_on_the_results": {"notes": ["Aligned by the mean electrostatic potential, HSE06's valence-band top lies 0.35 eV below r²SCAN+rVV10's, and its conduction-band bottom 0.14 eV above r²SCAN+rVV10's, whose gap is 2.48 eV with the supercell's settings. Unless it is said below, a deep level stays put while those edges move, so its depth changes by that edge's shift.", "The level (0/−2) takes more than one electron at once (negative U), and there the charge −1 lies 0.12 eV higher.", "At a charge of +2, one Al atom nearby moves 2.2 Å away from the site, and then has 5 Se at 2.38 to 2.67 Å, while one other Al atom moves 2.0 Å away from the site. At a charge of 0, its 2 nearest Al (at first 2.31 Å away) move about 0.35 Å inwards. At a charge of −2, one Al atom nearby moves 1.5 Å towards the site, and then has 3 Se at 2.35 to 2.59 Å and 1 Al at 2.57 Å, while one other Al atom moves 0.9 Å towards the site.", "That near the conduction-band bottom, and at so high a charge, (0/−2) may not lie in the gap at all, given the error of the correction for the cell's size.", "Where this defect's charge is +2, +1 or −2, an atom has left its site, or a carrier lies some way off, so the defect has no clear centre. The size correction's point charge is then put at whichever of several places, among the defect's parts, makes the correction largest. One point charge describes so extended a defect only roughly, so those energies and their levels are less sure.", "With the Fermi level near enough to the valence-band top its energy may be below zero, and if so it would form until it had pushed the Fermi level back.", "Only the nearest neighbours are listed, so longer bonds may be left out. HSE06 often makes so wide a gap too narrow, by a few tenths of an eV or, in the widest, by over 2 eV, so levels may lie further from one edge or both than is given, and one just inside the true gap may be missed. The edges' error also passes into the formation energies of charged states, and of those with a shallow or localised carrier.", "At one or more charges, the potentials at the distant atoms, on which the correction for the supercell's size is aligned, disagree among themselves. So that correction is unusually uncertain there, and the values that it's likeliest to spoil aren't given.", "The remaining notes are on the crystal's structure and ground state.", "The crystal lies 5 meV per atom above another structure of this formula, one built by analogy with a form of GaCrSe₃, in space group Pnma."]}, "run_times": {"this_property": ["Our DFT code, r²SCAN single point, 2 runs (10 atoms): 12 s (36 k-points) and 28 s (180 k-points) on 4 vCPUs (AMD EPYC).", "Our DFT code, r²SCAN single point with band energies (10 atoms, 36 k-points, bands at 97 k-points): 10 s on 16 vCPUs (AMD EPYC).", "Our DFT code, r²SCAN single point with band energies, 2 runs (10 atoms): 12 s (36 k-points, bands at 11 k-points) and 21 s (80 k-points, bands at 4 k-points) on 4 vCPUs.", "Our DFT code, HSE06 single point (10 atoms, 36 k-points): 47 s on 16 vCPUs (Intel Xeon).", "Our DFT code, r²SCAN DFPT Γ-point phonons, permittivity and Born charges with their ground state (10 atoms, 4×4×4 k-mesh, further k-points of its own for the field's response): 72 s on 16 vCPUs (Intel Xeon).", "pydefect, finite-size charge corrections, 22 runs: 2 to 4 s each on 4 vCPUs, summing to 54 s.", "Its runs, timed or not, include those on the perfect crystal, and any on an element, but not those behind its hull of competing phases."]}}